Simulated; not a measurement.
{"formula": "Ca2PtGe", "space_group": "Amm2", "property": "optical response and colour of a metal", "method": {"name": "r²SCAN", "program": "dft", "known_error": "In our tests on 21 metals, its reflectance near 633 nm missed the measured one by 4 percentage points in the median, but by 19 to 28 in copper, TiN and AuAl₂, and in an earlier test by 38 in VN."}, "notes": ["The spectrum is that of independent particles, without local fields or spin–orbit coupling. The free electrons' damping isn't calculated, but taken as 0.1 eV. The transitions between bands are smeared by 0.1 eV, and their lifetimes, which would smooth peaks and dips, are left out.", "A reflectance is a flat surface's at normal incidence, and the colour is that of its mirror reflection in daylight. They and ε are means over polarisations. The film is free-standing and has that mean ε, and the sunlight is AM1.5G. The sphere is far smaller than the wavelength, and a value for a range is a mean over photon energy. The dip is the lowest clear local minimum from 390 to 750 nm, and its place is only rough.", "The lowest plasmon is taken as the first energy at which ε₁ rises through zero with an ε₂ under 2, or under 5 if that zero is sharp. The strongest peak of energy loss can lie far higher. Over 8 eV ε₁ often grazes zero, so the plasmon can be many eV wide, and another zero could have counted. Its energy hasn't been tested against measurement."], "values": {"unscreened_plasma_energy_of_free_electrons_eV": 3.68, "least_unscreened_plasma_energy_over_polarisations_eV": 1.99, "polarisation_of_plasmon_and_onset": "along a", "lowest_plasmon_eV": 12.11, "interband_onset_eV": null, "reflectance_percent": {"450 nm": 37, "550 nm": 51, "633 nm": 49, "650 nm": 47}, "permittivity_at_633_nm": {"ε1": 2.3, "ε2": 13}, "dip_in_reflectance": {"wavelength_nm": 420, "reflectance_percent": 35}, "interband_ε2": {"0.5 eV": 13, "0.75 eV": 8.4, "1 eV": 8.5, "1.25 eV": 13, "1.5 eV": 14, "2 eV": 13, "3 eV": 9.1, "5 eV": 6.0}, "colour_CIELAB": {"L*": 75, "a*": -3, "b*": 14, "C*": 14}, "sunlight_absorbed_by_an_opaque_piece_percent": 54, "daylight_through_a_10_nm_film_percent": 40, "width_of_hyperbolic_range_eV": 0.13, "absorption_of_a_small_sphere_in_water_um2_per_um3": {"400 to 700 nm": 21, "700 to 1350 nm": 6.5}, "mean_interband_ε2_from_800_to_2500_nm": 11}, "structure": {"cell": {"a": 4.443, "b": 4.491, "c": 9.979}, "sites": [["Ca", "2a", 0, 0, 0], ["Ca", "2b", 0.5, 0, 0.2902], ["Pt", "2a", 0, 0, 0.7007], ["Ge", "2b", 0.5, 0, 0.5955]], "relaxed_in": "r²SCAN", "starting_structure": "a calculated one from the Alexandria database"}, "ground_state": {"method": "r²SCAN", "program": "dft", "energy_above_hull_meV_per_atom": 70, "magnetic_order": "none"}, "notes_on_the_results": {"notes": ["The free electrons' plasma energy is 3.68 eV (5.5 along a, 2.5 along b and 2.0 along c). The plasmon is given for light polarised along a, where the crystal conducts best. That polarisation's ε₁ first rises through zero at 2.92 eV, but with an ε₂ of 4.7 that is too damped to count as a plasmon. With such a loss a zero counts only if its width is under a fifth of its energy, and this one's width is 0.73 eV. The lowest zero that is sharp, or has little loss, is the plasmon at 12.11 eV.", "Up to 8 eV, the mean ε₂ of the transitions between bands has local peaks of 14 at 1.5 eV and 10 at 3.2 eV. For light polarised along a, the ε₂ of the transitions between bands is already over 1 at 0.3 eV, the lowest energy that is looked at, so no onset is given. A clear window, in which it stays under 1 just above the plasmon, is looked for only where the plasmon lies under 5 eV.", "At 633 nm, by axis, ε is −12 + 16i along a, 7.6 + 9.6i along b and 11 + 14i along c. Depending on the polarisation, it reflects 68% along a, 36% along b and 43% along c, a contrast of 32 points.", "Between 0.5 and 5 eV, a small sphere of it in water absorbs with its most prominent peak at 2.73 eV, where its cross-section for each volume is 30 μm² per μm³ and ε is −2.6 + 4.5i for the polarisation that absorbs most. By 5 eV that cross-section has risen further, to 62. The sphere's plasmon needs ε₁ near −3.5 and a small ε₂.", "From 0.86 eV to 0.99 eV the crystal is hyperbolic: ε₁ is negative for one polarisation and positive for another, and in both larger in size than ε₂. The loss matters least at 0.96 eV, where ε is −16 + 13i along a, 4.0 + 8.8i along b and 9.2 + 7.4i along c. Its lower end is set by the positive ε₁, and just beyond it ε is 7.4 + 7.4i along c. Its upper end is set by the negative ε₁, and just beyond it ε is −13 + 13i along a."]}, "run_times": {"this_property": ["r²SCAN single point with independent-particle optics (4 atoms, 640 k-points, 320-point k-mesh for the optics, 71 bands, k·p interpolation between the k-points): 48 s on 4 vCPUs (Intel Xeon)."]}}